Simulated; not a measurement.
{"material": "amorphous SiO₂/largely crystalline HfO₂ with an oxide layer of 75% La and 25% Ga", "family": "dipole layers between amorphous silica and largely crystalline hafnia", "design": {"dopant": "La", "codopant": "Ga", "share": 25}, "added_cations_1e14_per_cm2": {"Ga": 1.81, "La": 5.44}, "method": "Learned potentials made this structure. NEP89 quenched the two films, and PET-MAD relaxed them, and then, with every mass set to 25 u, melted the middle of the stack at 5000 K, held it at 3200 K for 4.5 ps, cooled it to 1400 K in 9 ps and then to 100 K, and relaxed it. r²SCAN at 500 eV (PAW, Γ point, dipole correction) then relaxed it for up to 12 steps, towards 0.12 eV/Å. Atoms tagged 0 stayed where the potentials put them, and those tagged 2 moved as one body. The undoped stacks' and crystalline oxides' values were calculated beforehand in the DFT code, with the same PAW files. A threshold shift is the vacuum step of a blank, which is the same stack with a layer of HfO₂, less this stack's.", "check_against_measurements": "This method missed its check: for six elements, differences between mean shifts were 0.32 V off, where 0.25 was allowed and predicting no change gives 0.44. That supports a large change's direction, and not its size. The other quantities are unchecked. No measured shift was compared for Ga.", "limits": "There is no silicon channel, gate metal or fixed charge, and the layer was put at the interface by hand. The potentials have no explicit long-range electrostatics. PET-MAD's energies favour large dipoles more than r²SCAN's do, so it probably exaggerates differences between layers. The slab's free faces can set its gap. The melt's height is fixed by an assumed volume for each oxide, which the added thickness mostly repeats.", "note": "This is one small glass. Its step scatters from glass to glass by 0.6 to 1.2 V, depending on the layer, so only the mean of many is a prediction. A state's shares are as the DFT code divides it among the atoms, and another division would give other shares.", "zero_of_the_shifts": "The blank only adds HfO₂ to HfO₂, which should shift nothing, yet its vacuum step lies 0.26 ± 0.05 V from that of the stack with no layer, for an unknown cause. So the zero of these shifts is unsure by about that much, and those from the blank were mostly more negative than the measured ones.", "threshold_shift_of_all_cells_V": {"mean": -0.557, "standard_error": 0.062, "cells": 128, "mean_from_the_stack_with_no_layer": -0.292}, "r2SCAN": {"vacuum_step_hafnia_less_silica_eV": -0.619, "slab_gap_eV": 3.927, "highest_filled_state_shares": {"Si": 0.0, "O": 0.96, "Hf": 0.04, "La": 0.0, "Ga": 0.0}, "lowest_empty_state_shares": {"Si": 0.01, "O": 0.4, "Hf": 0.15, "La": 0.43, "Ga": 0.01}, "threshold_shift_V": -0.925, "largest_force_left_eV_per_angstrom": 0.1, "dopants": {"Ga": {"effective_coordination_number": 3.68, "oxygen_bond_angstrom": 1.818, "share_of_its_oxygens_on_Si": 0.62, "share_of_its_oxygens_on_Hf": 0.12}, "La": {"effective_coordination_number": 5.37, "oxygen_bond_angstrom": 2.444, "share_of_its_oxygens_on_Si": 0.3, "share_of_its_oxygens_on_Hf": 0.67}}, "Si_O_Si_bridges": 43, "oxygens_on_one_Si": 10, "O_O_bonds": 0}, "structure_from_the_learned_potentials": {"cell_angstrom": [10.5, 10.5, 29.0], "elements": "Si O Si Si Si O O O O Si O O Si O O O O O Si O O Si O O Si Si O Si O Si O O O O Si O O Si O Si O O O Si Si O Si Si Si O Si O O O Si O O O O O O O O Si O O O O O Si O O Hf O Hf O O O O O O Hf O O O Hf Hf O Hf O O Hf Hf Hf O O Hf O Hf O O Hf Hf Hf O Hf O O O Hf O O Hf Hf Hf O O O O O O Hf O O Hf O O O O O O O O O O Hf O O Hf Hf O O O O La La O La O O O O La O O Ga O O O Ga La O O La", "tags": "00001001110001000001110011011001110110111000011011000011100110111100100022121212221221212222211121112112212222112212212112211122222111111211111111111111111111111111", "positions_angstrom": [[8.664, 9.329, 6.144], [10.185, 8.838, 6.084], [7.684, 6.596, 5.998], [7.259, 2.282, 8.423], [7.701, 8.848, 11.444], [2.057, 10.131, 6.066], [5.978, 1.662, 7.63], [2.343, 5.963, 11.227], [4.456, 7.099, 12.3], [2.734, 2.336, 9.054], [9.453, 3.037, 5.151], [3.985, 9.291, 7.541], [4.941, 5.082, 6.171], [10.136, 10.233, 9.48], [10.035, 4.465, 7.4], [1.264, 8.725, 8.129], [8.048, 9.364, 7.665], [1.68, 3.224, 8.197], [7.469, 8.053, 8.464], [4.742, 8.951, 14.352], [3.679, 7.437, 9.669], [3.822, 7.808, 13.651], [6.226, 5.941, 5.654], [8.746, 0.332, 5.534], [5.17, 4.352, 9.105], [3.852, 6.432, 10.938], [8.416, 2.32, 7.308], [9.212, 0.729, 10.392], [4.098, 3.188, 9.191], [5.539, 1.998, 6.084], [4.389, 0.881, 5.814], [10.472, 6.127, 12.343], [0.315, 7.62, 10.25], [7.942, 1.357, 9.584], [3.386, 0.126, 6.855], [2.257, 1.992, 10.541], [0.429, 5.025, 9.825], [2.026, 5.938, 6.018], [8.672, 10.169, 11.541], [5.183, 0.025, 11.223], [6.682, 3.673, 9.136], [6.88, 1.986, 5.161], [7.811, 8.13, 5.396], [4.512, 8.522, 8.842], [0.859, 4.606, 8.314], [9.958, 1.909, 11.154], [1.112, 0.32, 14.722], [1.22, 8.806, 6.508], [0.734, 6.194, 10.943], [4.948, 5.269, 10.474], [9.922, 4.499, 5.771], [8.8, 5.603, 5.375], [1.813, 5.718, 7.619], [5.887, 7.891, 8.323], [2.372, 9.859, 12.187], [1.06, 3.42, 13.227], [5.69, 1.52, 11.268], [4.932, 5.23, 7.774], [3.539, 5.602, 5.552], [1.829, 9.619, 10.698], [2.318, 9.972, 15.407], [0.9, 5.006, 5.254], [4.866, 9.784, 9.823], [0.746, 9.046, 9.619], [7.835, 8.108, 10.026], [6.292, 9.504, 11.899], [4.967, 3.49, 5.86], [1.839, 7.519, 5.765], [2.385, 8.485, 13.088], [8.409, 1.913, 5.737], [7.998, 6.759, 7.612], [3.024, 1.074, 8.098], [6.124, 5.186, 22.323], [7.235, 3.436, 22.033], [5.638, 6.793, 19.691], [9.957, 10.434, 21.836], [5.51, 10.42, 17.82], [7.566, 1.687, 23.847], [4.239, 4.497, 16.666], [4.757, 1.684, 23.799], [9.956, 3.429, 21.831], [3.459, 10.433, 23.422], [0.7, 0.174, 17.991], [1.987, 10.433, 22.03], [7.237, 10.438, 22.034], [1.689, 10.426, 19.643], [0.872, 1.683, 22.312], [6.42, 4.986, 20.115], [0.874, 8.684, 22.315], [2.315, 8.684, 23.845], [2.314, 1.686, 23.838], [8.712, 3.434, 23.42], [0.874, 5.182, 22.313], [7.374, 3.149, 19.489], [9.233, 7.162, 14.972], [3.347, 1.158, 19.433], [6.124, 8.688, 22.321], [1.326, 6.976, 17.836], [0.105, 5.209, 18.03], [6.032, 8.706, 20.201], [4.708, 10.436, 21.839], [2.163, 7.201, 19.6], [7.419, 0.671, 17.364], [8.711, 10.436, 23.422], [7.568, 5.185, 23.849], [4.32, 10.079, 16.023], [10.009, 1.684, 23.792], [4.758, 5.185, 23.798], [1.986, 6.934, 22.031], [6.121, 1.687, 22.322], [6.246, 6.948, 17.854], [3.936, 8.328, 16.868], [3.46, 6.933, 23.423], [3.457, 3.434, 23.422], [4.91, 10.413, 19.719], [9.954, 6.932, 21.831], [4.758, 8.683, 23.795], [7.891, 9.342, 16.564], [2.315, 5.183, 23.844], [3.318, 6.699, 14.762], [6.589, 2.767, 17.683], [8.714, 6.934, 23.423], [7.568, 8.69, 23.849], [6.06, 1.686, 20.194], [10.239, 1.921, 18.18], [1.233, 5.334, 19.939], [4.706, 6.934, 21.838], [10.01, 5.182, 23.788], [4.706, 3.434, 21.84], [1.987, 3.435, 22.027], [10.01, 8.679, 23.791], [0.896, 1.775, 20.122], [9.069, 6.409, 17.675], [0.885, 8.647, 20.221], [3.314, 9.04, 19.579], [7.835, 7.324, 16.477], [9.205, 3.787, 18.744], [7.236, 6.937, 22.039], [5.319, 2.769, 16.018], [4.694, 6.508, 16.477], [8.972, 1.682, 16.493], [6.225, 0.87, 15.58], [0.904, 1.789, 15.29], [8.14, 4.792, 13.36], [9.501, 3.324, 14.572], [0.995, 7.708, 15.62], [0.537, 5.093, 15.987], [6.488, 3.316, 12.427], [8.428, 1.313, 19.033], [3.739, 1.671, 16.187], [1.476, 0.501, 13.006], [10.337, 9.831, 14.716], [2.311, 3.687, 15.301], [5.09, 3.393, 14.19], [8.019, 1.938, 13.579], [1.087, 2.255, 11.876], [8.083, 7.944, 12.689], [1.228, 3.362, 17.85], [6.306, 6.578, 15.388], [8.921, 6.427, 13.28], [8.025, 10.286, 14.18], [3.875, 6.185, 19.089], [3.859, 10.414, 12.155], [2.834, 3.398, 19.624]]}, "structure_after_r2SCAN": {"cell_angstrom": [10.5, 10.5, 29.0], "elements": "Si O Si Si Si O O O O Si O O Si O O O O O Si O O Si O O Si Si O Si O Si O O O O Si O O Si O Si O O O Si Si O Si Si Si O Si O O O Si O O O O O O O O Si O O O O O Si O O Hf O Hf O O O O O O Hf O O O Hf Hf O Hf O O Hf Hf Hf O O Hf O Hf O O Hf Hf Hf O Hf O O O Hf O O Hf Hf Hf O O O O O O Hf O O Hf O O O O O O O O O O Hf O O Hf Hf O O O O La La O La O O O O La O O Ga O O O Ga La O O La", "tags": "00001001110001000001110011011001110110111000011011000011100110111100100022121212221221212222211121112112212222112212212112211122222111111211111111111111111111111111", "positions_angstrom": [[8.664, 9.329, 6.144], [10.185, 8.838, 6.084], [7.684, 6.596, 5.998], [7.259, 2.282, 8.423], [7.7, 8.813, 11.439], [2.057, 10.131, 6.066], [5.978, 1.662, 7.63], [2.362, 5.872, 11.152], [4.513, 7.0, 12.165], [2.741, 2.334, 9.042], [9.453, 3.037, 5.151], [3.985, 9.291, 7.541], [4.941, 5.082, 6.171], [10.128, 10.189, 9.473], [10.035, 4.465, 7.4], [1.264, 8.725, 8.129], [8.048, 9.364, 7.665], [1.68, 3.224, 8.197], [7.469, 8.053, 8.464], [4.706, 8.686, 14.248], [3.666, 7.382, 9.585], [3.781, 7.595, 13.502], [6.226, 5.941, 5.654], [8.746, 0.332, 5.534], [5.183, 4.316, 9.065], [3.855, 6.363, 10.833], [8.416, 2.32, 7.308], [9.196, 0.686, 10.374], [4.122, 3.152, 9.127], [5.539, 1.998, 6.084], [4.389, 0.881, 5.814], [10.522, 6.071, 12.339], [0.349, 7.602, 10.267], [7.94, 1.334, 9.563], [3.386, 0.126, 6.855], [2.307, 1.992, 10.535], [0.395, 5.015, 9.809], [2.026, 5.938, 6.018], [8.664, 10.133, 11.52], [5.173, -0.018, 11.234], [6.704, 3.677, 9.108], [6.88, 1.986, 5.161], [7.811, 8.13, 5.396], [4.512, 8.522, 8.842], [0.859, 4.606, 8.314], [9.964, 1.864, 11.114], [0.991, 0.046, 14.607], [1.22, 8.806, 6.508], [0.756, 6.158, 10.929], [4.957, 5.206, 10.422], [9.922, 4.499, 5.771], [8.8, 5.603, 5.375], [1.813, 5.718, 7.619], [5.887, 7.891, 8.323], [2.399, 9.762, 12.128], [1.046, 3.251, 13.202], [5.66, 1.471, 11.14], [4.932, 5.23, 7.774], [3.539, 5.602, 5.552], [1.896, 9.617, 10.612], [2.218, 9.718, 15.26], [0.9, 5.006, 5.254], [4.823, 9.737, 9.851], [0.756, 9.025, 9.617], [7.842, 8.078, 10.018], [6.291, 9.466, 11.894], [4.967, 3.49, 5.86], [1.839, 7.519, 5.765], [2.396, 8.328, 12.908], [8.409, 1.913, 5.737], [7.998, 6.759, 7.612], [3.024, 1.074, 8.098], [5.816, 4.635, 22.083], [6.927, 2.885, 21.792], [5.452, 6.256, 19.46], [9.649, 9.883, 21.595], [5.326, 9.93, 17.651], [7.258, 1.136, 23.606], [4.182, 4.177, 16.474], [4.449, 1.133, 23.558], [9.648, 2.878, 21.59], [3.151, 9.882, 23.181], [0.506, -0.346, 17.718], [1.679, 9.882, 21.789], [6.929, 9.887, 21.793], [1.424, 9.89, 19.407], [0.564, 1.132, 22.072], [6.225, 4.451, 19.894], [0.566, 8.132, 22.074], [2.007, 8.133, 23.604], [2.006, 1.135, 23.598], [8.403, 2.882, 23.179], [0.566, 4.631, 22.073], [7.267, 2.651, 19.381], [9.203, 6.849, 14.923], [3.093, 0.626, 19.191], [5.816, 8.137, 22.081], [1.145, 6.512, 17.67], [-0.098, 4.754, 17.861], [5.755, 8.175, 19.985], [4.4, 9.885, 21.598], [1.969, 6.684, 19.442], [7.216, 0.234, 17.307], [8.403, 9.885, 23.181], [7.26, 4.634, 23.608], [4.188, 9.755, 15.89], [9.701, 1.133, 23.551], [4.45, 4.634, 23.557], [1.678, 6.382, 21.79], [5.813, 1.136, 22.082], [6.064, 6.552, 17.642], [3.709, 7.938, 16.634], [3.152, 6.382, 23.182], [3.149, 2.882, 23.181], [4.646, 9.885, 19.512], [9.646, 6.381, 21.591], [4.45, 8.132, 23.554], [7.75, 8.953, 16.465], [2.006, 4.632, 23.603], [3.243, 6.414, 14.504], [6.441, 2.338, 17.582], [8.406, 6.383, 23.182], [7.26, 8.139, 23.608], [5.856, 1.127, 19.956], [10.088, 1.44, 17.887], [0.997, 4.815, 19.753], [4.398, 6.383, 21.598], [9.701, 4.631, 23.548], [4.398, 2.883, 21.599], [1.678, 2.884, 21.786], [9.702, 8.128, 23.55], [0.628, 1.229, 19.877], [8.832, 5.913, 17.552], [0.624, 8.111, 19.988], [3.054, 8.519, 19.381], [7.72, 6.957, 16.339], [9.038, 3.289, 18.5], [6.928, 6.386, 21.798], [5.262, 2.421, 15.864], [4.602, 6.165, 16.211], [8.734, 1.156, 16.285], [6.059, 0.499, 15.483], [0.672, 1.479, 15.223], [8.127, 4.69, 13.128], [9.429, 3.215, 14.379], [0.971, 7.438, 15.522], [0.356, 4.664, 15.85], [6.393, 3.266, 12.33], [8.324, 0.848, 18.88], [3.637, 1.386, 16.062], [1.426, 0.337, 12.939], [10.281, 9.493, 14.541], [2.23, 3.321, 15.264], [5.001, 3.115, 14.067], [7.858, 1.853, 13.509], [1.097, 2.125, 11.837], [8.093, 7.884, 12.659], [1.085, 2.903, 17.667], [6.246, 6.26, 15.159], [8.901, 6.324, 13.17], [7.996, 10.179, 14.2], [3.676, 5.675, 18.908], [3.863, 10.387, 12.191], [2.628, 2.874, 19.441]]}, "run_times": ["melt and quench of 2 cells with the learned potential PET-MAD, 64 runs (164 atoms): 2,234 to 7,259 s each on 4 vCPUs (AMD EPYC, Intel Xeon).", "r²SCAN relaxation, 128 runs (164 atoms): 120 to 1,363 s each on 16 vCPUs (AMD EPYC, Intel Xeon).", "HSE06 single point, 4 runs (164 atoms): 431 to 812 s each on 16 vCPUs (AMD EPYC, Intel Xeon)."]}